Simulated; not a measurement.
{"series": "added HF (2 for each (1×1) cell), on bare (110) faces of the class: compound semiconductor", "what_changes": "the material, and with it the slab's cell and thickness", "about": "These values are gathered from the members' own records, and the series may have further members that aren't given here. A pair of members is compared in the methods that have both. The methods disagree on it if two put it in opposite orders, each by more than any stated margin, and it's otherwise too close to tell if one is within that margin. Signs are counted likewise. A percentage is null where the mean size is within the margin. Agreement between methods doesn't show that they're right.", "quantities": [{"quantity": "the mean energy of HF(g) → HF(surface, split or whole), in eV", "methods_and_checks": ["r²SCAN+rVV10, on the lowest structures that a search on learned potentials and DFT's relaxations found. A mean or a change counts from the starting surface. RPBE, rev-vdW-DF2 and HSE06 are single points on the r²SCAN+rVV10 structures and lattice, and of those only rev-vdW-DF2 has dispersion. The cell keeps the untreated lattice, so a modified layer can be strained. Energies have no zero-point, thermal or spin–orbit terms, and none is a barrier. Against measurements, r²SCAN+rVV10 overbound atoms on metals by a mean 12% of their bonds (28% for halogens), where RPBE erred by 5%, and its shifts of levels were off by 38%. Both missed our marks. No binding energy was checked on a semiconductor."], "members": [{"member": "bare GaAs(110), at 8.9 per nm²", "note": "The added atoms lie on the surface, and break none of its back bonds. Still whole: 8 of the 12 HF.", "r²SCAN+rVV10": -0.83, "RPBE": -0.42, "rev-vdW-DF2": -0.69, "HSE06": -0.63}, {"member": "bare InP(110), at 8.2 per nm²", "note": "Back bonds broken in the cell: 12. Added atoms that lie beneath a neighbour: 10. Atoms other than H, N, O, S and halogens that lie over 1.2 Å from the starting places that they best match: 1 In (up to 1.7 Å) and 6 P (up to 3.1 Å; 5 lifted by over 1.5 Å, and at most 2.2). Still whole: 0 of the 12 HF. New bonds among the surface's own atoms: 1 In–P.", "r²SCAN+rVV10": -1.03, "RPBE": -0.57, "rev-vdW-DF2": -0.84, "HSE06": -0.7}], "agreement": {"margin": 0.03, "all methods": {"on_each_member's_sign": {"agree": 2, "disagree": 0}, "on_each_pair's_order": {"agree": 1, "disagree": 0}}, "RPBE against r²SCAN+rVV10": {"on_each_member's_sign": {"agree": 2, "disagree": 0}, "on_each_pair's_order": {"agree": 1, "disagree": 0}, "mean_difference": 0.435, "mean_absolute_difference_as_percent_of_the_mean_size": 46.8, "mean_absolute_difference_in_changes_between_members_as_percent_of_their_mean_size": 25.0}, "rev-vdW-DF2 against r²SCAN+rVV10": {"on_each_member's_sign": {"agree": 2, "disagree": 0}, "on_each_pair's_order": {"agree": 1, "disagree": 0}, "mean_difference": 0.165, "mean_absolute_difference_as_percent_of_the_mean_size": 17.7, "mean_absolute_difference_in_changes_between_members_as_percent_of_their_mean_size": 25.0}, "HSE06 against r²SCAN+rVV10": {"on_each_member's_sign": {"agree": 2, "disagree": 0}, "on_each_pair's_order": {"agree": 1, "disagree": 0}, "mean_difference": 0.265, "mean_absolute_difference_as_percent_of_the_mean_size": 28.5, "mean_absolute_difference_in_changes_between_members_as_percent_of_their_mean_size": 65.0}}}, {"quantity": "the rise of the vacuum level over the slab's inside, in eV", "methods_and_checks": [{"for": ["bare GaAs(110), at 8.9 per nm²"], "about": "r²SCAN+rVV10, on the lowest structures that a search on learned potentials and DFT's relaxations found. A mean or a change counts from the starting surface. RPBE, rev-vdW-DF2 and HSE06 are single points on the r²SCAN+rVV10 structures and lattice, and of those only rev-vdW-DF2 has dispersion. The cell keeps the untreated lattice, so a modified layer can be strained. Energies have no zero-point, thermal or spin–orbit terms, and none is a barrier. Against measurements, r²SCAN+rVV10 overbound atoms on metals by a mean 12% of their bonds (28% for halogens), where RPBE erred by 5%, and its shifts of levels were off by 38%. Both missed our marks. No binding energy was checked on a semiconductor."}, {"for": ["bare InP(110), at 8.2 per nm²"], "about": "r²SCAN+rVV10, on the lowest structures that a search on learned potentials and DFT's relaxations found. A mean or a change counts from the starting surface. RPBE, rev-vdW-DF2 and HSE06 are single points on the r²SCAN+rVV10 structures and lattice, and of those only rev-vdW-DF2 has dispersion. The cell keeps the untreated lattice, so a modified layer can be strained. Energies have no zero-point, thermal or spin–orbit terms, and none is a barrier. Against measurements, r²SCAN+rVV10 overbound atoms on metals by a mean 12% of their bonds (28% for halogens), where RPBE erred by 5%, and its shifts of levels were off by 38%. Both missed our marks. No binding energy was checked on a semiconductor. A rebuilt layer's shift of levels depends on the structure that its search ended in, which all the methods share. In 76 such layers a second search moved it by a mean 22% (0.24 eV) in r²SCAN+rVV10, and by up to 2 eV, with a change of sign. It moved 78 plain overlayers' shifts by a mean 4%, and seven of those by 0.05 to 0.5 eV."}], "members": [{"member": "bare GaAs(110), at 8.9 per nm²", "r²SCAN+rVV10": 1.0, "RPBE": 1.03, "rev-vdW-DF2": 1.05, "HSE06": 1.07}, {"member": "bare InP(110), at 8.2 per nm²", "r²SCAN+rVV10": 0.28, "RPBE": 0.33, "rev-vdW-DF2": 0.26, "HSE06": 0.35}], "agreement": {"margin": 0.03, "all methods": {"on_each_member's_sign": {"agree": 2, "disagree": 0}, "on_each_pair's_order": {"agree": 1, "disagree": 0}}, "RPBE against r²SCAN+rVV10": {"on_each_member's_sign": {"agree": 2, "disagree": 0}, "on_each_pair's_order": {"agree": 1, "disagree": 0}, "mean_difference": 0.04, "mean_absolute_difference_as_percent_of_the_mean_size": 6.3, "mean_absolute_difference_in_changes_between_members_as_percent_of_their_mean_size": 2.8}, "rev-vdW-DF2 against r²SCAN+rVV10": {"on_each_member's_sign": {"agree": 2, "disagree": 0}, "on_each_pair's_order": {"agree": 1, "disagree": 0}, "mean_difference": 0.015, "mean_absolute_difference_as_percent_of_the_mean_size": 5.5, "mean_absolute_difference_in_changes_between_members_as_percent_of_their_mean_size": 9.7}, "HSE06 against r²SCAN+rVV10": {"on_each_member's_sign": {"agree": 2, "disagree": 0}, "on_each_pair's_order": {"agree": 1, "disagree": 0}, "mean_difference": 0.07, "mean_absolute_difference_as_percent_of_the_mean_size": 10.9, "mean_absolute_difference_in_changes_between_members_as_percent_of_their_mean_size": 0.0}}}]}